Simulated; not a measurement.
{"formula": "Cr3Ir5", "space_group": "Amm2", "property": "electric field gradients and quadrupole couplings", "method": {"name": "r²SCAN", "program": "dft", "known_error": "These runs use the DFT code's usual PAW data, as the ground state did."}, "notes": ["The gradients are for atoms at rest. Vzz is the tensor's principal value of largest size. A coupling is the size of eQVzz/h, for the isotope's tabulated quadrupole moment Q (Stone, IAEA, INDC(NDS)-0833, 2021). A site's number counts its element's sites in the structure's order.", "Spin–orbit coupling is left out, which can move the gradients at and beside Ir. In our tests it moved some heavy elements' by next to nothing, and Bi's in Bi₂Se₃ by over half.", "The gradients are those of the magnetic state, whose order, uneven filling of the orbitals or slight distortion can give a site a gradient or an asymmetry that the structure's symmetry forbids. Where it makes a site's atoms differ, the largest is given. An NQR line leaves out the hyperfine field of that order, which would split it.", "The remaining notes are on the crystal's structure and ground state.", "r²SCAN puts the magnetic metals Cr, Fe and Co too low in energy beside many of their compounds, so one that has been made can seem unstable, most of all where that element is among its competing phases.", "r²SCAN can give a metal moments that are too large, or that the real one lacks, and can choose the wrong order.", "r²SCAN's large moments on Cr made several metals' volumes over 5% too large in our tests."], "caution": "Some of these results are doubtful; see the notes after them.", "structure": {"cell": {"a": 4.331, "b": 5.42, "c": 9.319}, "sites": [["Cr", "2a", 0, 0, -0.004], ["Cr", "2a", 0, 0, 0.5], ["Cr", "2b", 0.5, 0, 0.169], ["Ir", "2b", 0.5, 0, 0.6653], ["Ir", "4d", 0, 0.2498, 0.2462], ["Ir", "4e", 0.5, 0.2518, 0.9174]], "relaxed_in": "r²SCAN", "starting_structure": "a calculated one, made by putting other elements into a structure from the Materials Project or the Crystallography Open Database and relaxing it with the learned potential PET-OMat"}, "values": {"sites": {"Cr1": {"Vzz_1e21_V_per_m2": 0.36, "asymmetry": 0.16, "isotope": "53Cr", "quadrupole_coupling_size_MHz": 1.31, "highest_NQR_line_MHz": 0.657}, "Cr2": {"Vzz_1e21_V_per_m2": 0.29, "asymmetry": 0.86, "isotope": "53Cr", "quadrupole_coupling_size_MHz": 1.06, "highest_NQR_line_MHz": 0.593}, "Cr3": {"Vzz_1e21_V_per_m2": 1.68, "asymmetry": 0.47, "isotope": "53Cr", "quadrupole_coupling_size_MHz": 6.09, "highest_NQR_line_MHz": 3.15}, "Ir1": {"Vzz_1e21_V_per_m2": -2.73, "asymmetry": 0.6, "Vzz_axis": "along c", "isotope": "191Ir", "quadrupole_coupling_size_MHz": 53.8, "highest_NQR_line_MHz": 28.5}, "Ir2": {"Vzz_1e21_V_per_m2": 4.2, "asymmetry": 0.61, "Vzz_axis": "at 82° to its shortest bond (to Cr)", "isotope": "191Ir", "quadrupole_coupling_size_MHz": 82.8, "highest_NQR_line_MHz": 43.9}, "Ir3": {"Vzz_1e21_V_per_m2": 3.7, "asymmetry": 0.63, "Vzz_axis": "at 70° to its shortest bond (to Cr)", "isotope": "191Ir", "quadrupole_coupling_size_MHz": 72.9, "highest_NQR_line_MHz": 38.8}}}, "ground_state": {"method": "r²SCAN", "program": "dft", "energy_above_hull_meV_per_atom": 7, "magnetic_order": "ferrimagnetic"}, "notes_on_the_results": {"notes": ["By Löwdin's projections in the DFT code, Ir1's d orbitals hold 7.84 electrons, and dxy + dx²−y² − (dxz + dyz)/2 − dz² is +0.01, with z along the axis of Vzz; Ir2's d orbitals hold 7.91 electrons, and dxy + dx²−y² − (dxz + dyz)/2 − dz² is −0.05, with z along the axis of Vzz; Ir3's d orbitals hold 7.92 electrons, and dxy + dx²−y² − (dxz + dyz)/2 − dz² is +0.07, with z along the axis of Vzz. These counts move charge from anions to cations, so they compare only between sites with like neighbours, and to about 0.03 electron. A positive imbalance makes Vzz more positive, but uneven p orbitals, which aren't counted, often outweigh it.", "The gradient at Ir1, Ir2 and Ir3 is less sure than the known error says.", "At Cr1, Cr2 and Cr3, a coarser mesh of k-points may change the gradient by up to a quarter, or by 0.04 × 10²¹ V/m² where it is small.", "Where the asymmetry is near 1, Vzz's sign and axis say little.", "The remaining notes are on the crystal's structure and ground state.", "Another structure of this formula, one from Alexandria in space group Cmmm, lies 7 meV per atom below the crystal."]}, "run_times": {"this_property": ["r²SCAN single point with electric field gradients (8 atoms, 3,510 k-points, spin-polarised): 1.8 min on 16 vCPUs (Intel Xeon).", "r²SCAN single point with electric field gradients on a coarser k-mesh as a check (8 atoms, 1,728 k-points, spin-polarised): 96 s on 16 vCPUs (Intel Xeon).", "r²SCAN single point (8 atoms, 864 k-points, spin-polarised): 55 s on 16 vCPUs (AMD EPYC).", "Together these used 70 vCPU-minutes."]}}